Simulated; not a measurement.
{"formula": "RbMnInCl4", "space_group": "P2_1/m", "property": "orbital make-up of the electronic states", "method": {"name": "r²SCAN+U+rVV10 (U = 1.7 eV on Mn), with Löwdin's projections of the states", "program": "our DFT code", "known_error": "In our tests on eleven compounds of Cr to Ni, VASP's U, which acts on other orbitals than our DFT code's, gave the d states 1 to 9 points more of the valence edge, in one made the lowest empty state another band's, and moved the d states' centre up by up to 0.4 eV and the anion's p down by up to 0.6 in the five where those were compared, while another choice of orbitals often changes a share by 10 to 60% of itself."}, "notes": ["Our DFT code projects the states on free atoms' orbitals, made orthogonal by Löwdin's method, and our own script averages over energy, so counts and shares are approximate.", "A shell's centre is the mean energy of the middle 80% of its filled states, over all its element's atoms, and its marks are the means around their 10% and 90% points. Its count includes its share of the bonds, so a formally empty shell has one too.", "Energies are from the valence-band top, and states are counted down to −12 eV, or −17 for Rb 4p, In 5s, In 5p and Cl 3p. A shell may have gaps between its marks, so its centre is a mean and needn't be a level. Weight in a distant band can pull a mark far out, and the centre too.", "The U lowers the filled states of the shell that it acts on and raises the empty ones, so these figures depend on its size.", "The shares of the highest filled and the lowest empty state are means over any states that are degenerate with them. Those within 0.3 eV can differ, since a flatter band nearby can outweigh that state.", "The rest of the states lies in shells that aren't named, such as most elements' outer s, or in no orbital, as between the atoms. Most metals' empty p shells aren't projected on, so their neighbours' counts and shares take in part of that weight.", "These states are calculated without spin–orbit coupling, which would split In 5p and Rb 4p.", "The remaining notes are on the crystal's structure and ground state.", "In our tests on five chlorides and bromides, the gap in r²SCAN with a U was up to 1.5 eV too narrow.", "r²SCAN+U+rVV10 can choose the wrong magnetic order, or give one to a crystal that really has none."], "caution": "The crystal's structure or ground state is in some doubt; see the notes after the results.", "values": {"filled_shells": {"Rb 4p": {"electrons_per_atom": 6.0, "centre_eV": -9.83, "lower_mark_eV": -9.9, "upper_mark_eV": -9.8}, "Mn 3d": {"electrons_per_atom": 5.2, "centre_eV": -3.05, "lower_mark_eV": -4.3, "upper_mark_eV": -1.0}, "In 5s": {"electrons_per_atom": 1.9, "centre_eV": -2.11, "lower_mark_eV": -4.8, "upper_mark_eV": -0.2}, "In 5p": {"electrons_per_atom": 0.9, "centre_eV": null, "lower_mark_eV": null, "upper_mark_eV": -0.8}, "Cl 3p": {"electrons_per_atom": 5.6, "centre_eV": -2.61, "lower_mark_eV": -4.2, "upper_mark_eV": -1.2}}, "shares_within_0.3_eV_of_the_valence_band_top_percent": {"In 5s": 50, "Cl 3p": 41, "In 5p": 5, "Mn 3d": 3, "the rest": 1}, "shares_within_0.3_eV_of_the_conduction_band_bottom_percent": {"In 5p": 82, "Cl 3p": 10, "In 5s": 1, "the rest": 6}, "shares_of_the_highest_filled_state_percent": {"In 5s": 57, "Cl 3p": 36, "In 5p": 3, "Mn 3d": 3, "the rest": 1}, "shares_of_the_lowest_empty_state_percent": {"In 5p": 85, "Cl 3p": 9, "the rest": 5}}, "structure": {"cell": {"a": 6.463, "b": 7.086, "c": 9.871, "beta": 114.56}, "sites": [["Rb", "2e", 0.1416, 0.25, 0.4087], ["Mn", "2e", 0.7165, 0.25, 0.7881], ["In", "2e", 0.3719, 0.25, 1.0275], ["Cl", "2e", 0.9325, 0.25, 0.0512], ["Cl", "2e", 0.9648, 0.25, 0.6714], ["Cl", "4f", 0.5219, 0.0159, 0.2961]], "relaxed_in": "r²SCAN+U+rVV10 (U = 1.7 eV on Mn)", "starting_structure": "a calculated one from the Alexandria database"}, "ground_state": {"method": "r²SCAN+U+rVV10", "program": "our DFT code", "energy_above_hull_meV_per_atom": 61, "magnetic_order": "antiferromagnetic"}, "notes_on_the_results": {"notes": ["Part of In 5p lies far down, among the s bands, which pull its lower mark down to −15.0 eV, and can pull its centre too, which comes out at −4.71 eV, so neither is given as a value.", "The highest energy at which Rb 4p holds most of the states is −9.74 eV, and the next band begins 4.75 eV above that.", "The remaining notes are on the crystal's structure and ground state.", "The crystal's relaxation moved far from the starting structure."]}, "run_times": {"this_property": ["Our DFT code, r²SCAN+U+rVV10 single point with density of states (14 atoms, 48 k-points, 504-point k-mesh for the density of states, spin-polarised): 1.7 min on 16 vCPUs (AMD EPYC)."]}}